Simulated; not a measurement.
{"formula": "GdRu2", "space_group": "Fd-3m", "property": "optical response and colour of a metal", "method": {"name": "r²SCAN", "program": "dft", "known_error": "In our tests on 21 metals, its reflectance near 633 nm missed the measured one by 4 percentage points in the median, but by 19 to 28 in copper, TiN and AuAl₂, and in an earlier test by 38 in VN."}, "notes": ["The spectrum is that of independent particles, without local fields or spin–orbit coupling. The free electrons' damping isn't calculated, but taken as 0.1 eV. The transitions between bands are smeared by 0.1 eV, and their lifetimes, which would smooth peaks and dips, are left out.", "A reflectance is a flat surface's at normal incidence, and the colour is that of its mirror reflection in daylight. They and ε are means over polarisations. The film is free-standing and has that mean ε, and the sunlight is AM1.5G. The sphere is far smaller than the wavelength, and a value for a range is a mean over photon energy.", "These are the figures of the magnetic order that is given, and can change much with that order. The plasma energy and colour can be far off if the moments are false. r²SCAN misplaces the f levels of Gd, so the transitions from or to them are unreliable.", "The lowest plasmon is taken as the first energy at which ε₁ rises through zero with an ε₂ under 2, or under 5 if that zero is sharp. The strongest peak of energy loss can lie far higher. Over 8 eV ε₁ often grazes zero, so the plasmon can be many eV wide, and another zero could have counted. Its energy hasn't been tested against measurement.", "The remaining notes are on the crystal's structure and ground state.", "r²SCAN can give a metal moments that are too large, or that the real one lacks, and can choose the wrong order."], "caution": "The crystal's structure or ground state is in some doubt; see the notes after the results.", "structure": {"origin_choice": 2, "cell": {"a": 7.582}, "sites": [["Gd", "8a", 0.125, 0.125, 0.125], ["Ru", "16d", 0.5, 0.5, 0.5]], "relaxed_in": "r²SCAN", "starting_structure": "a calculated one from the Materials Project"}, "values": {"unscreened_plasma_energy_of_free_electrons_eV": 4.81, "lowest_plasmon_eV": 10.23, "interband_onset_eV": null, "reflectance_percent": {"450 nm": 61, "550 nm": 71, "633 nm": 71, "650 nm": 71}, "permittivity_at_633_nm": {"ε1": -16, "ε2": 39}, "interband_ε2": {"0.5 eV": 41, "0.75 eV": 39, "1 eV": 51, "1.25 eV": 53, "1.5 eV": 49, "2 eV": 36, "3 eV": 13, "5 eV": 9.0}, "plasmonic_quality_−ε1/ε2_at_633_nm": 0.42, "colour_CIELAB": {"L*": 87, "a*": -1, "b*": 8, "C*": 8}, "sunlight_absorbed_by_an_opaque_piece_percent": 33, "daylight_through_a_10_nm_film_percent": 16, "absorption_of_a_small_sphere_in_water_um2_per_um3": {"400 to 700 nm": 13, "700 to 1350 nm": 2.8}, "mean_interband_ε2_from_800_to_2500_nm": 47}, "ground_state": {"method": "r²SCAN", "program": "dft", "energy_above_hull_meV_per_atom": 0, "magnetic_order": "ferrimagnetic"}, "notes_on_the_results": {"notes": ["The mean ε₁ first rises through zero at 0.71 eV, but with an ε₂ of 43 that is too damped to count as a plasmon. The lowest zero that is sharp, or has little loss, is the plasmon at 10.23 eV.", "Up to 8 eV, the mean ε₂ of the transitions between bands has a local peak of 56 at 1.2 eV. It is already over 1 at 0.3 eV, the lowest energy that is looked at, so no onset is given. A clear window, in which it stays under 1 just above the plasmon, is looked for only where the plasmon lies under 5 eV.", "The absorption of a small sphere of it in water has no strong, clear peak between 0.5 and 5 eV, but rises to 59 μm² per μm³ by 5 eV. The sphere's plasmon needs ε₁ near −3.5 and a small ε₂.", "The remaining notes are on the crystal's structure and ground state.", "The ground state leaves out spin–orbit coupling, which is strong on Ru, and can change or remove the moments, and with them the order and any gap."]}, "run_times": {"this_property": ["r²SCAN single point with independent-particle optics (6 atoms, 9×9×9 k-mesh, 77 empty bands, spin-polarised): 7.3 min on 4 vCPUs (AMD EPYC)."]}}